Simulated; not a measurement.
{"formula": "CuBS2", "space_group": "I-42d", "property": "large polarons", "method": {"name": "r²SCAN, by Fröhlich's model and Feynman's solution of it, from the band masses, the Born charges and the vibrations at Γ", "program": "dft", "known_error": "In our tests on six simple semiconductors and halides, the electrons' coupling lay within 20% of the value that follows from measurements in five (listed by Devreese, arXiv:cond-mat/0004497) and was half of it in CuCl (whose measured phonon we took from memory), and holes, edges of d or f bands and compounds of Pb, Bi or Po weren't tested."}, "notes": ["Masses are in electron masses, at the polar phonons' energy from each band edge, and α is the Fröhlich coupling. The model leaves out short-range forces, which can trap a carrier whatever its α.", "The remaining notes are on the crystal's structure and ground state.", "r²SCAN puts Cu's and Ag's filled d levels too high, so such a compound's gap is typically 0.6 to 1.1 eV too narrow, and can close."], "structure": {"cell": {"a": 4.988, "c": 9.041}, "sites": [["Cu", "4a", 0, 0, 0], ["B", "4b", 0, 0, 0.5], ["S", "8d", 0.303, 0.25, 0.125]], "relaxed_in": "r²SCAN", "starting_structure": "a calculated one from the Materials Project"}, "values": {"electron_frohlich_coupling": 0.179, "electron_polaron_binding_meV": 12, "electron_polaron_mass_m_e": 0.47, "hole_frohlich_coupling": 0.248, "hole_polaron_binding_meV": 17, "hole_polaron_mass_m_e": 1.0, "mean_longitudinal_polar_phonon_meV": 68}, "ground_state": {"method": "r²SCAN", "program": "dft", "energy_above_hull_meV_per_atom": 0, "magnetic_order": "none"}, "notes_on_the_results": {"notes": ["ε∞ is 7.79 and ε₀ is 9.07, and 1/ε∞ − 1/ε₀, as a mean over directions, is 0.0181. The longitudinal polar modes that screen most lie between 39 and 85 meV.", "Electrons, at Γ: the conductivity mass is 0.46, and α uses ⟨√m⟩² = 0.46. Summed over the polar modes, α is 0.18, and with a mean phonon of 68 meV the length √(ħ/2mω) is 11.0 Å. The polaron is bound by 12.2 meV, and its mass is 0.47.", "Holes, at Γ: the conductivity mass is 0.99, and α uses ⟨√m⟩² = 0.90. Summed over the polar modes, α is 0.25, and with a mean phonon of 68 meV the length √(ħ/2mω) is 7.9 Å. The polaron is bound by 16.8 meV, and its mass is 1.0.", "Each band within 0.12 eV of an edge is calculated out to 0.4 Å⁻¹ from it, and interpolated smoothly between the calculated directions. The conductivity mass is from the carriers' mean squared speed in those bands, by Boltzmann's weights. Their kT is set to two fifths of the phonons' energy, so that a parabolic band's current would be carried at that energy.", "For the coupling and the range of masses, a band is taken as a parabola in each direction, which understates α and the polaron's mass where it flattens further out. Where it doesn't reach the phonons' energy, the parabola is fitted where it comes nearest to that, and is rough. In the coupling, a split-off band counts by its Boltzmann factor at 300 K, or is left out if it's over 0.04 eV away and flat in some direction. A polaron's mass is the conductivity mass times the factor that Feynman's whole solution gives for the ellipsoid that best fits its band."]}, "run_times": {"this_property": ["r²SCAN DFPT Γ-point phonons, permittivity and Born charges with their ground state (8 atoms, 128 k-points, 128-point k-mesh for the field's response in a reduced basis): 2.1 min on 16 vCPUs (AMD EPYC).", "r²SCAN single point with band energies, 2 runs (8 atoms, 75 k-points): 3 s (bands at 7 k-points) and 4 s (bands at 49 k-points) on 4 vCPUs (AMD EPYC).", "Together these used 34 vCPU-minutes."]}}